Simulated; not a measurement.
{"formula": "Y6ZnBi2", "space_group": "P-62m", "property": "Bader charges", "method": {"name": "r²SCAN+rVV10, with Bader's analysis of the density", "program": "our DFT code", "known_error": "In our tests on over 100 crystals, our DFT code's and VASP's mean charges of an element differed by 0.01 e in the median, and by about 0.3 e at most, in perchlorates, where our DFT code's match a calculation with all the electrons."}, "notes": ["Sites are numbered by element in the order of the structure's list, and are given only where an element's atoms differ by 0.05 e or more.", "A Bader charge is not an oxidation state: in a salt it's usually smaller, and in an alloy it also counts how the atoms share the space.", "Our own script averages the atoms' charges, and gives any maximum of the density on a bond between two like atoms of a non-metal or metalloid to those atoms.", "Electrons between the atoms, as in an electride, count as an atom's unless the density has a maximum there.", "The values leave out spin–orbit coupling.", "The remaining notes are on the crystal's structure and ground state.", "r²SCAN+rVV10 can give a metal moments that are too large, or that the real one lacks, and can choose the wrong order."], "values": {"mean_charges_e": {"Y": 1.16, "Zn": -2.64, "Bi": -2.16}, "charges_of_unlike_sites_e": {"Y1": 1.19, "Y2": 1.13}, "mean_basin_volumes_Å3": {"Y": 21.7, "Zn": 36.8, "Bi": 45.0}}, "structure": {"cell": {"a": 8.295, "c": 4.316}, "sites": [["Y", "3f", 0.4071, 0, 0], ["Y", "3g", 0.7604, 0, 0.5], ["Zn", "1a", 0, 0, 0], ["Bi", "2d", "1/3", "2/3", 0.5]], "relaxed_in": "r²SCAN+rVV10", "starting_structure": "a calculated one from the Alexandria database"}, "ground_state": {"method": "r²SCAN+rVV10", "program": "our DFT code", "energy_above_hull_meV_per_atom": 0, "magnetic_order": "ferromagnetic"}, "run_times": {"this_property": ["Our DFT code, r²SCAN+rVV10 single point with Bader charges (9 atoms, 432 k-points, spin-polarised): 51 s on 16 vCPUs (AMD EPYC)."]}}